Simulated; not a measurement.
{"formula": "ScSI", "space_group": "Pmmn", "property": "the band gap in LAK, TASK, mTASK or HLE17, semilocal stand-ins for a hybrid", "method": {"name": "a meta-GGA made for gaps, starting from the crystal as relaxed in r²SCAN+rVV10", "program": "VASP 6.6.1", "settings": {"functional": "HLE17"}, "run_in": "HLE17", "in_general": "Each meta-GGA is self-consistent on the ground state's structure and magnetic order, without spin–orbit coupling. Against measured gaps, our mean signed errors for s–p semiconductors and for insulators over 4.5 eV were: TASK +0.1 and −0.5 eV, mTASK +0.4 and +0.5, LAK −0.2 and −2.4, HLE17 −0.3 and −1.7, and r²SCAN −0.6 and −2.5. All were low for oxides with empty d shells, and TASK averaged −0.7 in oxides and fluorides. VASP gives the levels, and our own scripts find the band edges. Any check in GPAW calls Libxc through a wrapper of our own for LAK and HLE17, and makes some of its PAW files afresh.", "caveats": ["HLE17's authors scaled its exchange and correlation empirically, partly to match semiconductors' measured band gaps, and this crystal may have been among those used."]}, "structure": {"origin_choice": 2, "cell": {"a": 3.901, "b": 5.07, "c": 8.939}, "sites": [["Sc", "2a", 0.25, 0.25, 0.1122], ["S", "2b", 0.25, 0.75, 0.0767], ["I", "2b", 0.25, 0.75, 0.6512]], "relaxed_in": "r²SCAN+rVV10", "starting_structure": "a calculated one, made by putting other elements into a structure from the Materials Project or the Crystallography Open Database and relaxing it with the learned potential PET-OMat"}, "values": {"band_gap_in_HLE17_in_eV": 1.95, "excess_of_the_least_direct_gap_over_the_band_gap_in_HLE17_in_eV": 0}, "notes_on_the_results": {"notes": ["Band gap in HLE17, by VASP, on the structure that r²SCAN+rVV10 gave: 1.95 eV, direct, at Γ.", "Band gap in r²SCAN+rVV10 itself, by our DFT code in the ground state: 1.99 eV, indirect, from Γ to a point near k = (0.17, 0, 0.5). Here k is in the reciprocal axes of the conventional cell."]}, "run_times": {"this_calculation": ["VASP, HLE17 ground state and band-edge search (6 atoms, 60 k-points): 1.8 min on 16 vCPUs (Intel Xeon)."]}}